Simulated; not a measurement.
{"formula": "NiPdAl2", "space_group": "P4/mmm", "property": "Bader charges", "method": {"name": "r²SCAN, with Bader's analysis of the density", "program": "our DFT code", "known_error": "In our tests on over 100 crystals, our DFT code's and VASP's mean charges of an element differed by 0.01 e in the median, and by about 0.3 e at most, in perchlorates, where our DFT code's match a calculation with all the electrons."}, "notes": ["A Bader charge is not an oxidation state: in a salt it's usually smaller, and in an alloy it also counts how the atoms share the space.", "Our own script averages the atoms' charges, and gives any maximum of the density on a bond between two like atoms of a non-metal or metalloid to those atoms.", "Electrons between the atoms, as in an electride, count as an atom's unless the density has a maximum there."], "structure": {"cell": {"a": 2.937, "c": 6.021}, "sites": [["Ni", "1a", 0, 0, 0], ["Pd", "1b", 0, 0, 0.5], ["Al", "2h", 0.5, 0.5, 0.2301]], "relaxed_in": "r²SCAN", "starting_structure": "a calculated one from the Alexandria database"}, "values": {"mean_charges_e": {"Ni": -1.89, "Pd": -1.73, "Al": 1.81}, "mean_basin_volumes_Å3": {"Ni": 18.2, "Pd": 21.0, "Al": 6.3}}, "ground_state": {"method": "r²SCAN", "program": "our DFT code", "energy_above_hull_meV_per_atom": 27, "magnetic_order": "none"}, "run_times": {"this_property": ["Our DFT code, r²SCAN single point with Bader charges (4 atoms, 4,046 k-points): 18 s on 4 vCPUs (AMD EPYC)."]}}